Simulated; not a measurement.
{"formula": "SrCa2YS4", "space_group": "P2/m", "property": "plasma frequency and Fermi velocity", "method": {"name": "r²SCAN", "program": "The DFT code and BoltzTraP2 26.3.1", "known_error": "In our tests on 28 metals, its plasma frequencies missed the measured ones by 13% in the median and were mostly too high, most of all in the magnets Fe and FeSn, at 1.7 and 2.6 times the measured."}, "notes": ["BoltzTraP2 interpolated the bands from 832 irreducible k-points. The sums over the Fermi surface are at 300 K, without spin–orbit coupling. The plasma frequency is Drude's, unscreened. All electrons are taken to have one mean free path λ, which isn't calculated. Correlations that make electrons heavier are left out."], "structure": {"cell": {"a": 6.992, "b": 4.033, "c": 7.036, "beta": 109.28}, "sites": [["Sr", "1a", 0, 0, 0], ["Ca", "1e", 0.5, 0.5, 0], ["Ca", "1g", 0.5, 0, 0.5], ["Y", "1f", 0, 0.5, 0.5], ["S", "2m", 0.2486, 0, 0.7392], ["S", "2n", 0.2554, 0.5, 0.2639]], "relaxed_in": "r²SCAN", "starting_structure": "a calculated one from the Alexandria database"}, "values": {"plasma_frequency_eV": 3.46, "rms_fermi_velocity_1e5_m_per_s": 6.75, "resistivity_times_mean_free_path_1e-16_ohm_m2": 28.0, "lowest_plasma_frequency_eV": 3.23, "highest_plasma_frequency_eV": 3.7, "resistivity_times_mean_free_path_along_best_axis_1e-16_ohm_m2": 25.4, "resistivity_times_mean_free_path_along_worst_axis_1e-16_ohm_m2": 32.5}, "ground_state": {"method": "r²SCAN", "program": "dft", "energy_above_hull_meV_per_atom": 40, "magnetic_order": "none"}, "notes_on_the_results": {"notes": ["The plasma frequency is 3.70 eV along b, 3.43 at 6° from [101] and 3.23 at 6° from [10−1], with a root mean square of 3.46. On their own k-mesh, these sums have 0.23 states per eV and atom at the Fermi level.", "The resistivity times λ is 25.4 × 10⁻¹⁶ Ω m² along b, 27.1 at 2° from [101] and 32.5 at 2° from [10−1], with a harmonic mean of 28.0."]}, "run_times": {"this_property": ["r²SCAN single point with band energies, 5 runs (8 atoms, 240 k-points): from 8 s (bands at 113 k-points) to 15 s (bands at 832 k-points) on 16 vCPUs (AMD EPYC), summing to 51 s.", "BoltzTraP2, band interpolation and Boltzmann transport, 3 runs (8 atoms, 2 bands): from 4 s (113 irreducible k-points) to 5 s (298 irreducible k-points) on 4 vCPUs (AMD EPYC), summing to 13 s.", "Together these used 14 vCPU-minutes."]}}